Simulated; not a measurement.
{"formula": "KY2CuS4", "space_group": "Cmcm", "property": "quasiparticle band gap", "method": {"name": "G₀W₀ from r²SCAN with the DFT code's correction for the incomplete basis, without phonons or spin–orbit coupling, but for the values that name the coupling", "program": "The DFT code, with the basis correction from", "known_error": "In our tests on 40 compounds of Cu, G₀W₀ from r²SCAN with the basis correction and the self-energy's diagonal alone missed 26 measured band gaps by 0.3 eV on average (by 14% in the median) and by 0.8 at worst, and was too wide in 6 and too narrow in 20. It lay from 0.19 eV below to 0.78 eV above the 14 measured optical gaps, which excitons can lower, and differed from them by 7% in the median. Spin–orbit coupling was included in those tests."}, "notes": ["For the gap with spin–orbit coupling, each band edge is moved as the coupling moves it in r²SCAN.", "Excitons absorb light below this gap: by some tens of meV in a covalent semiconductor, by up to several tenths of an eV in an oxide, and by 1 to 4 eV where molecular ions or separate groups, such as NO₂⁻ or VO₄³⁻, hold them.", "Coordinates of k are in the reciprocal axes of the conventional cell."], "values": {"band_gap_eV": 2.37, "gap_type": "indirect", "valence_top_at": "Γ", "conduction_bottom_at": "zone-boundary point k = (0, 1, 0)", "least_direct_gap_eV": 2.46, "least_direct_gap_at": "zone-boundary point k = (0, 1, 0)", "numerical_error_eV": 0.25, "quasiparticle_weight_at_valence_top": 0.72, "quasiparticle_weight_at_conduction_bottom": 0.79, "gap_between_the_same_states_in_r²SCAN_eV": 1.19, "gap_between_the_same_states_with_bare_exchange_eV": 10.3, "band_gap_with_spin_orbit_eV": 2.36, "least_direct_gap_with_spin_orbit_eV": 2.45}, "structure": {"cell": {"a": 3.951, "b": 13.459, "c": 13.687}, "sites": [["K", "4c", 0, 0.1089, 0.25], ["Y", "8f", 0, 0.3655, 0.0627], ["Cu", "4c", 0, 0.8371, 0.25], ["S", "4a", 0, 0, 0], ["S", "4c", 0, 0.4304, 0.25], ["S", "8f", 0, 0.2631, 0.6117]], "relaxed_in": "r²SCAN", "starting_structure": "a measured one from the Crystallography Open Database"}, "ground_state": {"method": "r²SCAN", "program": "dft", "energy_above_hull_meV_per_atom": 0, "band_gap_eV": 1.19, "magnetic_order": "none"}, "notes_on_the_results": {"notes": ["On 12 k-points, with the screening and the empty bands cut off at 100 eV, G₀W₀'s gap is an unconverged 1.84 eV between the final edge states. Extrapolating the mesh, from 5 and 12 points, changes that by +0.02 eV. The DFT code's own correction for the incomplete basis, taken from two further runs on that finer mesh, one without it and one with it and with the program's own choice of bands and screening cutoff, changes it by +0.50 eV. The numerical error is about ±0.25 eV, mostly from the basis. The basis's share of that error isn't measured for this crystal, but is taken as 40% of the correction, and at least 0.25 eV.", "The compact d levels of Cu converge very slowly with the basis in GW, so where they form a band edge, the gap rests on the DFT code's correction for that basis, and may be off by a few tenths of an eV.", "Spin–orbit coupling changes r²SCAN's gap by under 0.02 eV.", "As is usual, this G₀W₀ takes only the self-energy's diagonal, and linearises the quasiparticle equation. The weights Z are from the runs without the basis correction.", "The DFT code gives the quasiparticle levels and their correction for the basis, and our own scripts extrapolate them in k-points and interpolate them onto a denser mesh of k-points."]}, "run_times": {"this_property": ["G₀W₀@r²SCAN quasiparticle energies with their ground state, 2 runs (16 atoms, 900 bands, 100 eV screening cutoff): 34 s (5 k-points) and 54 s (12 k-points) on 4 vCPUs (AMD EPYC).", "r²SCAN single point with band energies (16 atoms, 24 k-points, bands at 3 k-points): 10 s on 4 vCPUs (Intel Xeon 6975P-C).", "G₀W₀@r²SCAN quasiparticle energies without the basis correction, with their ground state (16 atoms, 12 k-points, 900 bands, 100 eV screening cutoff): 40 s on 4 vCPUs (Intel Xeon).", "G₀W₀@r²SCAN quasiparticle energies with the basis correction, with their ground state (16 atoms, 12 k-points, 519 bands, 101 eV screening cutoff): 32 s on 4 vCPUs (Intel Xeon).", "r²SCAN+SOC single point with band energies (16 atoms, 24 k-points, with a search for the band edges over many further k-points): 16 s on 16 vCPUs (Intel Xeon).", "Together these used 16 vCPU-minutes."]}}